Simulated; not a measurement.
{"formula": "Pd2Al3", "space_group": "P-3m1", "property": "Raman spectrum", "method": {"name": "harmonic modes at Γ, from force constants by perturbation theory in r²SCAN", "program": "The DFT code, with our own scripts for the modes and their symmetries", "known_error": "In our tests on 8 metals, half of 23 measured Raman lines were met within 2.1%, but three were 13 to 15% off."}, "notes": ["The lines' areas aren't calculated.", "The k-points can move a metal's low modes far: in our tests a denser mesh raised one by half in one metal, and made a large imaginary one real in another."], "caution": "Some of these results are doubtful; see the notes after them.", "values": {"lines_allowed_by_symmetry": 4, "strongest_line_cm-1": null, "strongest_line_percent_of_area": null, "strongest_line_efficiency_1e-9_per_cm_per_sr": null, "total_efficiency_1e-9_per_cm_per_sr": null, "lines": [{"frequency_cm-1": 147, "symmetry": "Eg", "kinetic_energy_and_motion": "Pd 94%"}, {"frequency_cm-1": 171, "symmetry": "A1g", "kinetic_energy_and_motion": "Pd 96%"}, {"frequency_cm-1": 255, "symmetry": "Eg", "kinetic_energy_and_motion": "Al 94%"}, {"frequency_cm-1": 342, "symmetry": "A1g", "kinetic_energy_and_motion": "Al 96%"}], "optical_modes_by_where_symmetry_allows_them": {"Raman": "2A1g + 2Eg", "infrared": "2A2u + 2Eu"}}, "structure": {"cell": {"a": 4.223, "c": 5.149}, "sites": [["Pd", "2d", "1/3", "2/3", 0.1568], ["Al", "1a", 0, 0, 0], ["Al", "2d", "1/3", "2/3", 0.6459]], "relaxed_in": "r²SCAN", "starting_structure": "a calculated one from the Materials Project"}, "ground_state": {"method": "r²SCAN", "program": "dft", "energy_above_hull_meV_per_atom": 0, "magnetic_order": "none"}, "notes_on_the_results": {"notes": ["In r²SCAN the crystal has no gap, so any laser would be in resonance.", "A separate calculation of its harmonic spectrum, by frozen waves, found no imaginary mode at its own wavevectors."]}, "run_times": {"this_property": ["r²SCAN DFPT Γ-point phonons with their ground state (5 atoms, 1,152 k-points): 84 s on 16 vCPUs (AMD EPYC)."]}}